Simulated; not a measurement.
{"material": "Nb₃Au on ZnO(10-10)", "family": "contacts to zinc oxide and gallium oxide", "design": {"semiconductor": "ZnO", "face": "(10-10)", "contact": "Nb3Au"}, "name": "Nb₃Au on ZnO(10-10)", "semiconductor": "ZnO", "semiconductor_face": "(10-10)", "contact": "Nb3Au", "contact_structure": "relaxed from COD 1510254", "contact_space_group": "Pm-3n", "spin": "none, so any magnetic order is left out", "terminating_element": null, "segregated_element": null, "method": "Periodic cells of alternating semiconductor and contact, each with two interfaces and its own orientation of the contact, which takes the strain. The learned potential PET-MAD chose each cell's endings and arrangement. Our DFT code then relaxed all but the semiconductor's middle in r²SCAN (PAW, 480 eV). A barrier joins r²SCAN's Fermi level to the bulk's HSE06 band edges through the electrostatic potential in that middle, with spin–orbit coupling in the valence edge. It and the interface energy are means of the cell's two interfaces. The interface energy is against the bulk semiconductor and the strained contact, whose strain energy is the learned potential's, at the chemical potentials given, which are in the middle of any range that is left free, and against the pure element for any added atoms. That with no reservoir has each cell at the potentials that favour it least, of those that the two crystals allow. A relaxation has settled once its forces are under 0.12 eV/Å and the next step promises under 0.03 eV, or once they are under 0.35 eV/Å and two steps have gained under 0.03 eV.", "check_against_measurements": {"summary": "This method failed its comparison with measurements on such contacts. Against published electron barriers of 28 contacts on ZnO and β-Ga₂O₃, it was 0.57 eV off (root mean square), and 0.28 eV too low on average. The difference between two contacts was 0.75 eV off, which is worse than the 0.25 eV of predicting none, as it makes barriers vary with the metal far more than measured ones do. Compounds and interface energies are unchecked. That comparison came before the search was made to favour stoichiometric faces, and a rerun of most of its cases was still worse than predicting none. The calculated gaps of ZnO and β-Ga₂O₃ are only 2.50 and 4.19 eV, against a measured 3.35 (as quoted in Allen's thesis, University of Canterbury, 2008) and 4.88 (as quoted by Mock et al., Physical Review B 96, 245205, 2017), so hole barriers are probably too low. So these values are this method's, and aren't known to be a real contact's.", "properties": {}}, "notes": ["every interface is clean and at 0 K; the search lets the outer 3 to 4 Å of each crystal mix, which for a reactive metal can take up most or all of the contact, as that may be only 11 Å thick", "the search is short and can miss the lowest arrangement, and the barriers have no image lowering or band bending", "the k-mesh is shifted to leave out the zone's centre, so states at a band's very edge aren't sampled; a negative barrier means that the Fermi level lies in the band, and its size is rough", "VASP supplied the band edges' small steps from the k-mesh to the true extrema, and the spin–orbit shift", "in choosing the cells, any more or less O than a stoichiometric face has was priced at whichever end of the semiconductor's range of chemical potentials favours it least"], "caution": "Some of these results are doubtful; see the notes after them.", "electron_barrier_eV": -0.3, "hole_barrier_eV": 2.8, "hse06_band_gap_eV": 2.5, "interface_energy_J_per_m2": 0.65, "interface_energy_with_no_reservoir_J_per_m2": 0.65, "values_are": "means over the cells", "cells_without_a_result": 0, "barrier_standard_error_eV": 0.27, "barrier_standard_error_is": "from the difference between a cell's two interfaces", "chemical_potentials_against_the_elements_eV": {"Zn": -1.64, "O": -1.64, "Nb": -0.09, "Au": -0.26}, "cells": [{"contact_face": "(100)", "contact_strains_percent": [0.2, -6.9], "area_angstrom2": 50.8, "formula": "Au12Nb36O51Zn51", "electron_barrier_eV": -0.3, "hole_barrier_eV": 2.8, "interface_energy_J_per_m2": 0.65, "rough_electron_barriers_at_the_semiconductors_upper_and_lower_faces_from_the_field_in_its_middle_eV": [-0.57, -0.02], "k_mesh": [6, 4, 1], "largest_force_eV_per_angstrom": 0.149, "relaxation_settled": true, "thickest_mixed_layer_angstrom": 2.5, "contact_atoms": 48, "contact_atoms_over_3.6_angstrom_from_the_semiconductors": 29, "structure_from_the_learned_potential": {"lattice_angstrom": [[0.0, 5.226, 0.0], [-9.716, 0.0, 0.0], [4.38, -1.934, 40.327]], "species": ["Nb", "Nb", "Nb", "Nb", "Nb", "Au", "Au", "Nb", "Nb", "Nb", "O", "Zn", "Zn", "O", "O", "Zn", "O", "Zn", "O", "O", "Zn", "Zn", "O", "O", "Zn", "Zn", "O", "Zn", "O", "O", "Zn", "Zn", "O", "Zn", "O", "O", "O", "Zn", "Zn", "Zn", "Zn", "O", "Zn", "O", "Zn", "O", "Zn", "O", "Zn", "O", "Zn", "O", "Zn", "O", "Zn", "O", "Zn", "O", "Zn", "O", "Zn", "O", "Zn", "O", "Zn", "O", "Zn", "O", "Zn", "O", "Zn", "O", "Zn", "O", "Zn", "O", "Zn", "O", "Zn", "O", "Zn", "O", "Zn", "O", "Zn", "O", "Zn", "O", "Zn", "Zn", "Zn", "O", "O", "O", "O", "Zn", "Zn", "Zn", "O", "O", "Zn", "O", "Zn", "O", "O", "Zn", "Zn", "O", "O", "O", "Nb", "Zn", "Nb", "Nb", "Au", "Au", "Nb", "Zn", "Nb", "Nb", "Au", "Au", "Nb", "Nb", "Nb", "Nb", "Nb", "Nb", "Nb", "Nb", "Nb", "Nb", "Au", "Au", "Nb", "Nb", "Au", "Au", "Nb", "Nb", "Nb", "Nb", "Nb", "Nb", "Nb", "Nb", "Nb", "Nb", "Au", "Au"], "cartesian_positions_angstrom": [[-8.926, 4.888, -15.593], [-4.185, 4.874, -15.656], [-1.718, 3.48, -14.877], [-6.56, 3.519, -14.453], [-1.706, 0.836, -14.598], [-9.014, 2.268, -14.421], [-4.14, 2.234, -14.516], [-6.578, 0.77, -13.67], [-9.42, 4.936, -12.996], [-3.745, 4.911, -13.051], [-1.73, 4.42, -13.046], [-5.219, 2.704, -12.128], [-7.837, 2.745, -12.096], [-5.204, 0.612, -12.038], [-7.918, 0.632, -12.02], [-1.583, 2.11, -12.094], [-1.614, 3.18, -10.399], [-1.604, 5.172, -10.374], [-8.099, 3.211, -10.233], [-4.868, 3.193, -10.274], [-4.906, 5.172, -10.151], [-8.07, 5.188, -10.133], [-0.031, 0.581, -9.349], [-3.213, 0.565, -9.396], [-0.034, 2.567, -9.344], [-3.215, 2.559, -9.377], [-6.479, 0.61, -9.239], [-6.478, 2.576, -9.259], [-0.011, 3.216, -7.503], [-3.232, 3.21, -7.532], [-0.015, 5.196, -7.441], [-3.227, 5.193, -7.471], [-6.476, 3.227, -7.434], [-6.478, 5.199, -7.355], [-1.629, 0.617, -6.548], [-8.124, 0.619, -6.529], [-4.825, 0.616, -6.538], [-1.628, 2.597, -6.537], [-8.119, 2.598, -6.522], [-4.831, 2.596, -6.527], [-4.853, 0.0, -4.644], [-4.855, 3.247, -4.683], [-1.621, 0.003, -4.654], [-1.62, 3.247, -4.692], [-8.101, -0.001, -4.639], [-8.099, 3.248, -4.678], [-6.478, 2.62, -3.74], [-6.478, 0.64, -3.74], [-3.239, 2.62, -3.74], [-3.239, 0.64, -3.74], [0.0, 2.62, -3.74], [0.0, 0.64, -3.74], [-3.239, 0.008, -1.87], [-3.239, 3.253, -1.87], [0.0, 0.008, -1.87], [0.0, 3.253, -1.87], [-6.478, 0.008, -1.87], [-6.478, 3.253, -1.87], [-4.858, 2.62, -0.935], [-4.858, 0.64, -0.935], [-1.619, 2.62, -0.935], [-1.619, 0.64, -0.935], [-8.097, 2.62, -0.935], [-8.097, 0.64, -0.935], [-1.619, 0.008, 0.935], [-1.619, 3.253, 0.935], [-8.097, 0.008, 0.935], [-8.097, 3.253, 0.935], [-4.858, 0.008, 0.935], [-4.858, 3.253, 0.935], [-3.239, 2.62, 1.87], [-3.239, 0.64, 1.87], [0.0, 2.62, 1.87], [0.0, 0.64, 1.87], [-6.478, 2.62, 1.87], [-6.478, 0.64, 1.87], [0.0, 0.008, 3.74], [0.0, 3.253, 3.74], [-6.478, 0.008, 3.74], [-6.478, 3.253, 3.74], [-3.239, 0.008, 3.74], [-3.239, 3.253, 3.74], [-1.623, 2.613, 4.636], [-1.628, 0.634, 4.69], [-8.092, 2.617, 4.641], [-8.093, 0.64, 4.678], [-4.858, 2.611, 4.633], [-4.856, 0.63, 4.707], [-8.073, 5.201, 6.501], [-1.669, 5.201, 6.52], [-4.852, 5.201, 6.54], [-4.848, 3.225, 6.532], [-1.649, 3.222, 6.544], [-8.047, 3.221, 6.556], [-0.01, 0.597, 7.39], [-9.703, 2.565, 7.362], [-3.256, 2.578, 7.431], [-6.446, 2.567, 7.451], [-6.468, 0.598, 7.514], [-3.26, 0.602, 7.585], [-9.719, 5.164, 9.193], [-0.072, 3.201, 9.22], [-6.574, 5.147, 9.323], [-3.323, 3.216, 9.387], [-6.09, 3.244, 9.329], [-3.226, 5.2, 9.422], [-1.625, 2.642, 10.262], [-8.159, 0.586, 10.176], [-1.561, 0.59, 10.254], [-4.972, 0.641, 10.455], [-4.839, 2.562, 10.626], [-8.756, 2.69, 10.782], [-8.227, 0.308, 12.207], [-0.996, 0.449, 12.241], [-6.912, 3.006, 12.411], [-2.221, 3.146, 12.598], [-5.732, 0.34, 12.572], [-3.296, 0.344, 13.212], [-4.568, 2.85, 13.71], [-9.426, 2.868, 13.537], [-4.631, 0.281, 15.334], [-9.469, 0.264, 14.887], [-2.12, 4.214, 15.364], [-7.047, 4.184, 15.063], [-2.117, 1.664, 15.301], [-7.041, 1.61, 14.956], [-4.574, 2.898, 16.478], [-9.456, 2.879, 16.339], [-5.805, 0.269, 17.919], [-0.942, 0.306, 17.784], [-3.383, 0.311, 17.916], [-8.254, 0.265, 17.578], [-2.154, 2.913, 17.939], [-7.012, 2.861, 17.726], [-4.597, 2.902, 19.201], [-9.417, 2.908, 19.113], [-4.576, 0.294, 20.564], [-9.457, 0.298, 20.369], [-2.154, 4.208, 20.605], [-7.028, 4.176, 20.385], [-2.155, 1.643, 20.652], [-7.028, 1.607, 20.435], [-4.578, 2.902, 21.878], [-9.468, 2.908, 21.807], [-5.789, 0.199, 23.106], [-0.948, 0.322, 23.209], [-3.382, 0.31, 23.344], [-8.262, 0.206, 23.009], [-2.172, 2.964, 23.267], [-7.029, 2.86, 23.073]]}, "structure_relaxed_in_r2scan": {"lattice_angstrom": [[0.0, 5.226, 0.0], [-9.716, 0.0, 0.0], [4.43, -1.915, 40.389]], "species": ["Nb", "Nb", "Nb", "Nb", "Nb", "Au", "Au", "Nb", "Nb", "Nb", "O", "Zn", "Zn", "O", "O", "Zn", "O", "Zn", "O", "O", "Zn", "Zn", "O", "O", "Zn", "Zn", "O", "Zn", "O", "O", "Zn", "Zn", "O", "Zn", "O", "O", "O", "Zn", "Zn", "Zn", "Zn", "O", "Zn", "O", "Zn", "O", "Zn", "O", "Zn", "O", "Zn", "O", "Zn", "O", "Zn", "O", "Zn", "O", "Zn", "O", "Zn", "O", "Zn", "O", "Zn", "O", "Zn", "O", "Zn", "O", "Zn", "O", "Zn", "O", "Zn", "O", "Zn", "O", "Zn", "O", "Zn", "O", "Zn", "O", "Zn", "O", "Zn", "O", "Zn", "Zn", "Zn", "O", "O", "O", "O", "Zn", "Zn", "Zn", "O", "O", "Zn", "O", "Zn", "O", "O", "Zn", "Zn", "O", "O", "O", "Nb", "Zn", "Nb", "Nb", "Au", "Au", "Nb", "Zn", "Nb", "Nb", "Au", "Au", "Nb", "Nb", "Nb", "Nb", "Nb", "Nb", "Nb", "Nb", "Nb", "Nb", "Au", "Au", "Nb", "Nb", "Au", "Au", "Nb", "Nb", "Nb", "Nb", "Nb", "Nb", "Nb", "Nb", "Nb", "Nb", "Au", "Au"], "cartesian_positions_angstrom": [[-8.967, 4.926, -15.625], [-4.282, 4.862, -15.715], [-1.774, 3.494, -14.874], [-6.633, 3.523, -14.553], [-1.754, 0.851, -14.672], [-9.116, 2.328, -14.3], [-4.224, 2.231, -14.512], [-6.675, 0.754, -13.677], [-9.554, 5.023, -12.962], [-3.798, 4.988, -13.073], [-1.838, 4.455, -13.076], [-5.241, 2.727, -12.166], [-7.836, 2.813, -12.108], [-5.246, 0.627, -12.035], [-7.972, 0.619, -12.017], [-1.504, 2.118, -12.096], [-1.581, 3.249, -10.426], [-1.561, 5.269, -10.443], [-8.078, 3.232, -10.227], [-4.857, 3.214, -10.299], [-4.885, 5.198, -10.165], [-8.066, 5.219, -10.133], [-0.004, 0.62, -9.308], [-3.195, 0.6, -9.405], [-0.03, 2.601, -9.357], [-3.178, 2.596, -9.428], [-6.461, 0.628, -9.239], [-6.455, 2.599, -9.278], [-0.004, 3.232, -7.491], [-3.222, 3.224, -7.549], [-0.009, 5.21, -7.446], [-3.209, 5.21, -7.511], [-6.464, 3.238, -7.435], [-6.466, 5.212, -7.371], [-1.627, 0.627, -6.538], [-8.107, 0.628, -6.518], [-4.81, 0.624, -6.54], [-1.625, 2.606, -6.549], [-8.109, 2.605, -6.533], [-4.814, 2.605, -6.545], [-4.852, 0.002, -4.662], [-4.854, 3.247, -4.683], [-1.622, 0.003, -4.665], [-1.621, 3.246, -4.686], [-8.1, -0.001, -4.648], [-8.098, 3.248, -4.672], [-6.478, 2.62, -3.74], [-6.478, 0.64, -3.74], [-3.239, 2.62, -3.74], [-3.239, 0.64, -3.74], [0.0, 2.62, -3.74], [0.0, 0.64, -3.74], [-3.239, 0.008, -1.87], [-3.239, 3.253, -1.87], [0.0, 0.008, -1.87], [0.0, 3.253, -1.87], [-6.478, 0.008, -1.87], [-6.478, 3.253, -1.87], [-4.858, 2.62, -0.935], [-4.858, 0.64, -0.935], [-1.619, 2.62, -0.935], [-1.619, 0.64, -0.935], [-8.097, 2.62, -0.935], [-8.097, 0.64, -0.935], [-1.619, 0.008, 0.935], [-1.619, 3.253, 0.935], [-8.097, 0.008, 0.935], [-8.097, 3.253, 0.935], [-4.858, 0.008, 0.935], [-4.858, 3.253, 0.935], [-3.239, 2.62, 1.87], [-3.239, 0.64, 1.87], [0.0, 2.62, 1.87], [0.0, 0.64, 1.87], [-6.478, 2.62, 1.87], [-6.478, 0.64, 1.87], [0.0, 0.008, 3.74], [0.0, 3.253, 3.74], [-6.478, 0.008, 3.74], [-6.478, 3.253, 3.74], [-3.239, 0.008, 3.74], [-3.239, 3.253, 3.74], [-1.626, 2.616, 4.652], [-1.628, 0.637, 4.681], [-8.089, 2.619, 4.657], [-8.093, 0.641, 4.669], [-4.858, 2.616, 4.66], [-4.857, 0.633, 4.701], [-8.063, 5.206, 6.504], [-1.672, 5.21, 6.522], [-4.852, 5.212, 6.55], [-4.846, 3.237, 6.548], [-1.655, 3.232, 6.547], [-8.033, 3.228, 6.561], [-0.006, 0.606, 7.377], [-9.702, 2.572, 7.352], [-3.255, 2.599, 7.482], [-6.435, 2.584, 7.505], [-6.471, 0.611, 7.519], [-3.258, 0.618, 7.578], [-9.724, 5.181, 9.188], [-0.041, 3.218, 9.203], [-6.562, 5.17, 9.339], [-3.304, 3.237, 9.424], [-6.15, 3.251, 9.389], [-3.236, 5.22, 9.424], [-1.565, 2.683, 10.313], [-8.17, 0.634, 10.181], [-1.555, 0.604, 10.243], [-4.963, 0.699, 10.428], [-4.83, 2.628, 10.701], [-8.576, 2.676, 10.622], [-8.277, 0.36, 12.237], [-1.066, 0.424, 12.242], [-6.995, 3.1, 12.44], [-2.29, 3.116, 12.606], [-5.757, 0.393, 12.508], [-3.347, 0.251, 13.216], [-4.622, 2.776, 13.724], [-9.502, 2.892, 13.498], [-4.704, 0.193, 15.315], [-9.503, 0.303, 14.852], [-2.134, 4.193, 15.375], [-7.124, 4.179, 15.16], [-2.177, 1.643, 15.274], [-7.059, 1.614, 14.919], [-4.558, 2.824, 16.468], [-9.55, 2.878, 16.332], [-5.822, 0.228, 18.002], [-0.908, 0.261, 17.942], [-3.373, 0.296, 17.804], [-8.28, 0.249, 17.554], [-2.165, 2.885, 17.978], [-7.032, 2.82, 17.696], [-4.647, 2.89, 19.233], [-9.372, 2.853, 19.169], [-4.509, 0.296, 20.55], [-9.399, 0.216, 20.507], [-2.164, 4.188, 20.578], [-6.99, 4.171, 20.386], [-2.111, 1.612, 20.609], [-7.037, 1.597, 20.452], [-4.58, 2.872, 21.871], [-9.425, 2.85, 21.836], [-5.79, 0.292, 23.057], [-0.963, 0.303, 23.091], [-3.41, 0.318, 23.486], [-8.266, 0.302, 23.231], [-2.177, 2.961, 23.209], [-7.022, 2.944, 23.129]]}}], "notes_on_the_results": {"notes": ["at electron barriers under 0.37 eV the Fermi level is inside r²SCAN's own conduction band, whose electrons may hold the barrier up", "in its cell the two crystals have mixed, so the interface isn't abrupt: the barrier there is that of the mixed layer found, and not of the contact's own crystal and face, and the interface energy includes the heat of that reaction, as far as this thin cell and short search let it go"]}, "run_times": ["structure search with the learned potential PET-MAD (150 atoms): 772 s on 16 vCPUs (AMD EPYC).", "r²SCAN relaxation in our DFT code (150 atoms): 481 s on 16 vCPUs (AMD EPYC).", "r²SCAN single point in our DFT code (150 atoms): 986 s on 16 vCPUs (AMD EPYC)."]}